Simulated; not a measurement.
{"formula": "TiRhPt4", "space_group": "C2/m", "property": "electric field gradients and quadrupole couplings", "method": {"name": "r²SCAN", "program": "dft", "known_error": "These runs use's own PAW data, which differ from the ground state's."}, "notes": ["The gradients are for atoms at rest. Vzz is the tensor's principal value of largest size. A coupling is the size of eQVzz/h, for the isotope's tabulated quadrupole moment Q (Stone, IAEA, INDC(NDS)-0833, 2021). A site's number counts its element's sites in the structure's order.", "Spin–orbit coupling is left out, which can move the gradients at and beside Pt. In our tests it moved some heavy elements' by next to nothing, and Bi's in Bi₂Se₃ by over half."], "caution": "Some of these results are doubtful; see the notes after them.", "structure": {"cell": {"a": 4.783, "b": 8.348, "c": 4.755, "beta": 109.61}, "sites": [["Ti", "2a", 0, 0, 0], ["Rh", "2d", 0, 0.5, 0.5], ["Pt", "4g", 0, 0.3363, 0], ["Pt", "4h", 0, 0.1643, 0.5]], "relaxed_in": "r²SCAN", "starting_structure": "a calculated one from the Alexandria database"}, "values": {"sites": {"Ti": {"Vzz_1e21_V_per_m2": 1.4, "asymmetry": 0.69, "isotope": "49Ti", "quadrupole_coupling_size_MHz": 8.38, "highest_NQR_line_MHz": 1.71}, "Rh": {"Vzz_1e21_V_per_m2": 2.36, "asymmetry": 0.83}, "Pt1": {"Vzz_1e21_V_per_m2": 3.98, "asymmetry": 0.32, "Vzz_axis": "at 90° to its shortest bond (to Pt)"}, "Pt2": {"Vzz_1e21_V_per_m2": 3.79, "asymmetry": 0.38, "Vzz_axis": "at 44° to its shortest bond (to Ti)"}}}, "ground_state": {"method": "r²SCAN", "program": "dft", "energy_above_hull_meV_per_atom": 44, "magnetic_order": "none"}, "notes_on_the_results": {"notes": ["By Löwdin's projections in the DFT code, Pt1's d orbitals hold 8.98 electrons, and dxy + dx²−y² − (dxz + dyz)/2 − dz² is 0.00, with z along the axis of Vzz; Pt2's d orbitals hold 8.92 electrons, and dxy + dx²−y² − (dxz + dyz)/2 − dz² is −0.02, with z along the axis of Vzz. These counts move charge from anions to cations, so they compare only between sites with like neighbours, and to about 0.03 electron. A positive imbalance makes Vzz more positive, but uneven p orbitals, which aren't counted, often outweigh it.", "The gradient at Pt1 and Pt2 is what is left of large parts that cancel.", "At Ti and Rh, a coarser mesh of k-points may change the gradient by up to a quarter, or by 0.04 × 10²¹ V/m² where it is small.", "We haven't compared a gradient at Pt1 and Pt2 with measurement, so the known error doesn't cover it.", "Where the asymmetry is near 1, Vzz's sign and axis say little."]}, "run_times": {"this_property": ["r²SCAN single point with electric field gradients (6 atoms, 4,500 k-points): 40 s on 16 vCPUs (Intel Xeon).", "r²SCAN single point with electric field gradients on a coarser k-mesh as a check (6 atoms, 2,366 k-points): 94 s on 4 vCPUs (Intel Xeon).", "r²SCAN single point (6 atoms, 972 k-points): 45 s on 4 vCPUs (AMD EPYC).", "Together these used 20 vCPU-minutes."]}}